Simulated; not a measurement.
{"material": "amorphous Si₅₉Ge₄₁ oxide", "family": "silicate glasses and oxynitrides", "design": {"base": "Si", "second": "Ge", "second_percent": 41, "third": null, "third_percent": 0, "fourth": null, "fourth_percent": 0, "nitrogen": 0}, "nominal_atomic_percent": {"Ge": 13.67, "O": 66.67, "Si": 19.67}, "method": "The learned potential PET-MAD-S 1.6 cooled 6 melts of about 102 atoms (starting temperature 4000 to 4500 K) at 87 to 98 K/ps, with its pressure corrected to DFT's, to 45% of their starting temperature, and then to 300 K in a few ps. r²SCAN+rVV10 then relaxed each glass's atoms and volume at 0 K. Springs kept the hot anions from pairing. So fast a quench leaves more disorder than a real glass has, and the composition may really crystallise or unmix. VASP then calculated the cells in r²SCAN+rVV10 at one k-point, without spin. A cell counts as relaxed if no force is over 0.15 eV/Å. A learned potential proposes how the ions follow a strain or a field, and directions in which it slides are pinned. That can leave one cell's modulus a fifth too high. The moduli are Voigt's averages, an upper bound. Neighbours are counted within 1.32 times the cation's usual distance to its three nearest anions, and their means are over the cations. The mean bond length averages each kind of bond's median. The formation energy is from the elements' crystals and molecules, whose runs had their own cutoff and k-meshes, with no correction. The electrons' responses are plain r²SCAN's. The spectrum is of independent electrons on a finer mesh, with the empty bands raised by HSE06's shift. Tauc's line is fitted where α is 30,000 to 200,000 per cm, and no gap is given where it ends well below the cells' lowest transitions. The index is at 633 nm, from ε∞ in a finite field, with that spectrum's dispersion.", "check_against_measurements": {"summary": "Against measurements on dense films and bulk glasses of oxides and oxynitrides, this method's mean error, and its root-mean-square error in a change, were: density 1% low and 5% (45 cases); Young's modulus 18% low and 21% (29 cases); index 1% high and 3% (34 cases); dielectric constant κ 3% low and 37% (76 cases); Tauc gap 13% low and 23% (31 cases, and 1 with no value). Over amorphous materials of all sorts, they were 1% high and 2% for 50 bond lengths, and 1% high and 13% for 53 coordination numbers. No formation energy or thermal conductivity was compared.", "properties": {"density": {"bar": "met", "least_change_taken_as_resolved": "12%"}, "Young's modulus": {"bar": "missed, with an error in a change of 21% (23% among films), against a bar of 11% and 64% for predicting no change", "least_change_taken_as_resolved": "26%"}, "refractive index": {"bar": "missed, with an error in a change of 4.1% among films, against a bar of 3.5% and 19% for predicting no change", "least_change_taken_as_resolved": "7%"}, "dielectric constant κ": {"bar": "missed, with an error in a change of 37% (45% among films), against a bar of 15% and 90% for predicting no change", "least_change_taken_as_resolved": "57%"}, "Tauc gap": {"bar": "missed, with an error in a change of 23%, against a bar of 9% and 39% for predicting no change", "least_change_taken_as_resolved": "26%"}, "mean bond length": {"bar": "missed, with an error in a change of 2.7% among films, against a bar of 2% and 22% for predicting no change", "least_change_taken_as_resolved": "4%"}, "mean coordination number": {"bar": "missed, with an error in a change of 13% (15% among films), against a bar of 10% and 69% for predicting no change", "least_change_taken_as_resolved": "17%"}}}, "density_g_per_cm3": {"mean": 2.869, "standard_error": 0.061, "cells": 6}, "youngs_modulus_gpa": {"mean": 62.043, "standard_error": 4.589, "cells": 6}, "refractive_index": {"mean": 1.543, "standard_error": 0.011, "cells": 4}, "static_dielectric_constant": {"mean": 4.654, "standard_error": 0.106, "cells": 4}, "tauc_gap_ev": {"mean": 5.556, "standard_error": 0.216, "cells": 4}, "mean_coordination": {"mean": 4.02, "standard_error": 0.01, "cells": 6}, "mean_bond_length_angstrom": {"mean": 1.674, "standard_error": 0.001, "cells": 6}, "formation_energy_ev_per_atom": {"mean": -2.449, "standard_error": 0.009, "cells": 6}, "reuss_lower_bound_on_youngs_modulus_gpa": 57.712, "neighbours": {"Ge": {"O": {"number": 4.048, "median_distance_angstrom": 1.749}}, "O": {"Ge": {"number": 0.828, "median_distance_angstrom": 1.749}, "Si": {"number": 1.182, "median_distance_angstrom": 1.621}}, "Si": {"O": {"number": 4.0, "median_distance_angstrom": 1.621}}}, "spectrum": {"note": "Near and below the gap it includes the defect states that so fast a quench leaves.", "photon_energy_ev": [4.6, 5.1, 5.6, 6.1, 6.6, 7.1, 7.6, 8.1, 8.6], "epsilon_2": [0.0, 0.009, 0.026, 0.071, 0.198, 0.335, 0.581, 0.823, 0.94]}, "notes_on_the_results": {"remarks": ["HSE06's highest filled and lowest empty levels at Γ, which may be a defect's, lie 5.66, 6.02, 5.19, 4.66 eV apart in the cells. It puts the six levels on each side of the gap 1.36 eV further apart, on average, than r²SCAN does.", "Tauc's line is fitted to the cells' mean r²SCAN spectrum of independent electrons, raised by that much, where α is 30,000 to 200,000 cm⁻¹. α first reaches 10,000 cm⁻¹ at 6.00 eV and 100,000 cm⁻¹ at 7.35 eV.", "The cells' own indices are 1.576, 1.532, 1.529, 1.533, and those cells' mean density is 2.910 g/cm³."]}, "run_times": ["melt and quench on the learned potential PET-MAD-S 1.6 (with VASP's single points, to correct its pressure), 6 runs (99 to 102 atoms): 6,963 to 11,593 s each on 4 vCPUs (AMD EPYC).", "r²SCAN+rVV10 relaxation in VASP, 6 runs (99 to 102 atoms): 659 to 1,186 s each on 16 vCPUs (AMD EPYC, Intel Xeon).", "r²SCAN response to a field in VASP, 4 runs (102 atoms): 1,620 to 4,015 s each on 16 vCPUs (AMD EPYC, Intel Xeon).", "r²SCAN response to a field in VASP (again, by damped steps, as the Born charges had missed their sum rule), 3 runs (102 atoms): 2,499 to 10,231 s each on 16 vCPUs (AMD EPYC).", "r²SCAN+rVV10 force constants in VASP, 4 runs (102 atoms): 1,161 to 5,220 s each on 16 vCPUs (AMD EPYC).", "r²SCAN+rVV10 elastic constants in VASP, 6 runs (99 to 102 atoms): 2,030 to 4,951 s each on 16 vCPUs (AMD EPYC).", "HSE06 levels in VASP, 4 runs (102 atoms): 236 to 367 s each on 16 vCPUs (AMD EPYC, Intel Xeon).", "r²SCAN optical spectrum in VASP, 4 runs (102 atoms): 607 to 1,151 s each on 16 vCPUs (AMD EPYC, Intel Xeon)."]}